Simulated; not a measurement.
{"formula": "Mg2SiS4", "space_group": "Pnma", "property": "point defect", "of": {"defect": "S vacancy", "site": ["S", "8d", 0.1661, 0.5242, 0.2533]}, "method": {"name": "DD-RSH-CAM supercell at one k-point, with the atoms held where r²SCAN left them after a search in PBEsol, and corrected for its size", "program": "VASP 6.6.1, with our DFT code for the band gap and the permittivities, and pydefect 0.10.1 for the correction", "known_error": "Seven anion vacancies' levels were 0.2 eV from measured ones on average."}, "notes": ["The remaining notes are on the crystal's structure and ground state.", "The gap in r²SCAN is typically 20 to 30% too narrow, by our tests."], "caution": "Some of these results are doubtful; see the notes after them.", "values": {"host_band_gap_eV": 4.79, "stable_charges": [2, 1, 0, -2], "further_charges_may_be_stable": true, "transition_levels": [{"charges": "+2/+1", "above_valence_band_eV": 1.9, "below_conduction_band_eV": 2.89}, {"charges": "+1/0", "above_valence_band_eV": 2.18, "below_conduction_band_eV": 2.61}, {"charges": "0/-2", "above_valence_band_eV": 4.56, "below_conduction_band_eV": 0.23}]}, "structure": {"cell": {"a": 12.722, "b": 7.434, "c": 5.926}, "sites": [["Mg", "4a", 0, 0, 0], ["Mg", "4c", 0.2312, 0.25, 0.4927], ["Si", "4c", 0.4105, 0.25, 0.9059], ["S", "4c", 0.065, 0.25, 0.739], ["S", "4c", 0.4078, 0.25, 0.2611], ["S", "8d", 0.1661, 0.5242, 0.2533]], "relaxed_in": "r²SCAN", "starting_structure": "a calculated one from the Materials Project"}, "ground_state": {"method": "r²SCAN", "program": "our DFT code", "energy_above_hull_meV_per_atom": 0, "magnetic_order": "none"}, "notes_on_the_results": {"notes": ["Charges from +2 to −2 were calculated, in a supercell of 56 atoms whose images lie 9.5 Å apart. There, at one mean-value k-point, away from Γ, VASP relaxed 15 defect structures with PBEsol, and then, with r²SCAN, the best at each charge that the defect held. A relaxation stops, often at its first step in the second functional, once it is predicted to gain under 4 meV more in the first or 8 meV in the second, and that gain is counted. One that runs out of steps may have up to 50 meV left. The size correction (after Kumagai and Oba) uses a static permittivity of 8.5 to 9.5 by axis. Of three sites it is on the one that is lowest at a charge of +2, by 0.14 and 0.25 eV in PBEsol. Its other charges were started only there, and on another site its levels may differ.", "VASP then ran DD-RSH-CAM on five of the defect's structures and on the perfect cell, with the atoms held. Those are the states that were stable in r²SCAN or might become so, and the hybrid hasn't tested any other charge. The valence-band top is the perfect cell's highest level, moved by r²SCAN's step from its k-point to the true top, and the gap of 4.8 eV is DD-RSH-CAM's by our DFT code. DD-RSH-CAM's share of exact exchange falls from 100% at short range to 22% at long range, which is the inverse of the crystal's electronic permittivity, and is half way between at 0.4 Å.", "As the Fermi level rises through the gap, the defect's charge goes from +2 to +1, then 0, then −2. (+2/+1) lies 1.90 eV above the valence-band top and 2.89 eV below the conduction-band bottom. (+1/0) lies 2.18 eV above the valence-band top and 2.61 eV below the conduction-band bottom. (0/−2) lies 4.56 eV above the valence-band top and 0.23 eV below the conduction-band bottom. It takes more than one electron at once (negative U), and there the charge −1 lies 0.18 eV higher.", "Counting from the valence-band top, the study from r²SCAN's energies, in HSE06's gap of 4.0 eV, has (+2/+1) at 1.38 eV; (+1/0) at 1.73 eV. That puts (+2/+1) 2.65 eV and (+1/0) 2.30 eV below HSE06's conduction-band bottom.", "At a charge of +2, its nearest Si (at first 2.14 Å away) moves about 0.6 Å outwards, and its nearest Mg (at first 2.60 Å away) moves about 0.3 Å outwards. At a charge of +1, with one unpaired electron and 49% of the atoms' spin on one Si, its nearest Si (at first 2.14 Å away) moves by under 0.05 Å on average, and its nearest Mg (at first 2.60 Å away) moves about 0.25 Å outwards. At a charge of 0, its nearest Si (at first 2.14 Å away) moves about 0.4 Å inwards, and its nearest Mg (at first 2.60 Å away) moves about 0.15 Å outwards. At a charge of −2, its nearest Si (at first 2.14 Å away) moves about 0.35 Å inwards, and its nearest Mg (at first 2.60 Å away) moves about 0.1 Å outwards.", "That near the conduction-band bottom, and at so high a charge, (0/−2) may not lie in the gap at all, given the error of the correction for the cell's size.", "The study in r²SCAN has these doubts, which the hybrid hasn't tested. With the Fermi level at the conduction-band bottom, Si on S's site and a distant vacancy of Si together cost 1.0 eV less, so there this vacancy may turn into such a pair."]}, "run_times": {"this_property": ["Our DFT code, r²SCAN DFPT permittivity and Born charges with their ground state (28 atoms, 16 k-points, further k-points of its own for the field's response): 49 s on 16 vCPUs (AMD EPYC).", "Our DFT code, RPA@r²SCAN dielectric matrix at one q-point with its ground state (28 atoms, 2 k-points, 2,338 empty bands, 100 eV screening cutoff): 3.3 min on 16 vCPUs (AMD EPYC).", "Our DFT code, DD-RSH-CAM single point (28 atoms, 18 k-points): 2.2 min on 32 vCPUs (Intel Xeon).", "Our DFT code, r²SCAN single point (28 atoms, 16 k-points): 14 s on 4 vCPUs (AMD EPYC).", "Our DFT code, HSE06 single point (28 atoms, 18 k-points): 57 s on 32 vCPUs (AMD EPYC).", "Our DFT code, r²SCAN single point with band energies (28 atoms, 40 k-points, bands at 4 k-points): 11 s on 16 vCPUs (AMD EPYC).", "Our DFT code, r²SCAN DFPT Γ-point phonons, permittivity and Born charges with their ground state (28 atoms, 16 k-points, further k-points of its own for the field's response): 87 s on 16 vCPUs (AMD EPYC).", "pydefect, finite-size charge corrections, 20 runs: 2 to 3 s each on 4 vCPUs (AMD EPYC), summing to 50 s.", "Its runs, timed or not, include those on the perfect crystal, and the semilocal search for the defect's structures."]}}